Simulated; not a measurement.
{"formula": "In2AlN3", "space_group": "Cmc2_1", "property": "point defect", "of": {"defect": "interstitial H"}, "method": {"name": "r²SCAN supercell at one k-point, searched from several starting structures in PBEsol, corrected for its size, and set against HSE06's band edges", "program": "VASP 6.6.1, with our DFT code for the band edges and the permittivity, and pydefect 0.10.1 for the correction", "known_error": "Hydrogen's levels were 0.07 eV from measured ones on average in eight semiconductors; formation energies were 0.5 eV off for Schottky and Frenkel pairs, nearly all in halides, and a like calculation of neutral oxygen vacancies was 0.8 eV off."}, "notes": ["Charges from +1 to −1 were calculated, in a supercell of 72 atoms whose images lie 10.2 Å apart. There, at one mean-value k-point, away from Γ, VASP relaxed twelve defect structures with PBEsol, and then, with r²SCAN, the best at each charge that the defect held. A relaxation stops, often at its first step in the second functional, once it is predicted to gain under 4 meV more in the first or 8 meV in the second, and that gain is counted. One that runs out of steps may have up to 50 meV left. The size correction (after Kumagai and Oba) uses a static permittivity of 10.5 to 12.1 by axis.", "Only its likeliest places were calculated, so a lower one may have been missed. Only the nearest neighbours are listed, so longer bonds may be left out.", "The remaining notes are on the crystal's structure and ground state.", "The gap in r²SCAN is typically 20 to 30% too narrow, by our tests."], "caution": "Some of these results are doubtful; see the notes after them.", "values": {"host_band_gap_eV": 2.06, "stable_charges": [1, 0], "transition_levels": [{"charges": "+1/0", "above_valence_band_eV": 2.04, "below_conduction_band_eV": 0.02, "kind": "shallow donor"}], "formation_energy_with_fermi_level_at_valence_band_top_eV": {"+1": -0.37, "0": 1.68}, "formation_energy_with_fermi_level_in_mid_gap_eV": 0.66, "growth_for_these_energies": {"favours_the_defect": "most", "chemical_potentials_from_elements_at_0_K_eV": {"H": -0.71}, "in_equilibrium_with": ["H₂ gas at 1000 K and 1 bar"]}}, "structure": {"cell": {"a": 10.206, "b": 5.874, "c": 5.442}, "sites": [["In", "8b", 0.1619, 0.1736, 0], ["Al", "4a", 0, 0.341, 0.4976], ["N", "4a", 0, 0.3681, 0.1487], ["N", "8b", 0.1512, 0.1817, 0.601]], "relaxed_in": "r²SCAN", "starting_structure": "a calculated one from the Alexandria database"}, "ground_state": {"method": "r²SCAN", "program": "our DFT code", "energy_above_hull_meV_per_atom": 12, "magnetic_order": "none"}, "notes_on_the_results": {"notes": ["Aligned by the mean electrostatic potential, HSE06's valence-band top lies 0.55 eV below r²SCAN's, and its conduction-band bottom 0.13 eV above r²SCAN's, whose gap is 1.38 eV with the supercell's settings. Unless it is said below, a deep level stays put while those edges move, so its depth changes by that edge's shift.", "The level (+1/0) is shallow: no deeper state of its electron was found by a search that began in PBEsol, and a hydrogen-like model with a calculated band mass of 0.17 free-electron masses binds it by roughly 0.019 eV.", "At a charge of +1, it has 1 N at 1.05 Å.", "With the Fermi level at the valence-band top, the formation energy is 5.09 eV at a charge of −1. By these runs that charge is never stable, and in a larger cell the defect may not keep it.", "H₂ is taken as no richer than at 1000 K and 1 bar, and all else is at 0 K. With the Fermi level less than 0.37 eV above the valence-band top its energy is below zero, so it would form until it had pushed the Fermi level back."]}, "run_times": {"this_property": ["Our DFT code, r²SCAN single point (12 atoms, 72 k-points): 8 s on 4 vCPUs (Intel Xeon Platinum 8259CL).", "Our DFT code, HSE06 single point with band energies (12 atoms, 90 k-points, bands at 1 k-point): 50 s on 16 vCPUs (AMD EPYC).", "Our DFT code, r²SCAN single point with band energies (12 atoms, 150 k-points, bands at 4 k-points): 12 s on 4 vCPUs (AMD EPYC).", "Our DFT code, r²SCAN DFPT Γ-point phonons, permittivity and Born charges with their ground state (12 atoms, 144 k-points, 576-point k-mesh for the density and further k-points of its own for the field's response): 8.1 min on 4 vCPUs (Intel Xeon 6975P-C).", "pydefect, finite-size charge corrections, 12 runs: 2 s each on 4 vCPUs (Intel Xeon), summing to 24 s.", "Its runs, timed or not, include those on the perfect crystal, and any on an element, but not those behind its hull of competing phases."]}}